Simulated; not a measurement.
{"formula": "Eu(TeO3)Br", "space_group": "Pnma", "property": "electric field gradients and quadrupole couplings", "method": {"name": "r²SCAN", "program": "dft", "known_error": "In our tests on 74 crystals, none a known magnet or with a U, 83 quadrupole couplings lay typically 10% from the measured ones, but small ones can be far off, and in four salts with nearly degenerate d orbitals Fe's Mössbauer splittings were mostly 1.6 to 3 times too large."}, "notes": ["The gradients are for atoms at rest. Vzz is the tensor's principal value of largest size. A coupling is the size of eQVzz/h, for the isotope's tabulated quadrupole moment Q (Stone, IAEA, INDC(NDS)-0833, 2021). A site's number counts its element's sites in the structure's order.", "Spin–orbit coupling is left out, which can move the gradients at and beside Eu and Te. In our tests it moved some heavy elements' by next to nothing, and Bi's in Bi₂Se₃ by over half.", "The gradients are those of the magnetic state, whose order, uneven filling of the orbitals or slight distortion can give a site a gradient or an asymmetry that the structure's symmetry forbids. Where it makes a site's atoms differ, the largest is given. An NQR line leaves out the hyperfine field of that order, which would split it.", "The remaining notes are on the crystal's structure and ground state.", "r²SCAN puts Eu's filled 4f levels too high, which narrows the gap of a compound of divalent Eu or closes it, and its volume can be 5% too small. It also binds trivalent Eu too weakly, by about 0.6 eV for each Eu atom beyond its usual error, in our test against measurement.", "Beside the open 4f shell of trivalent Ce, Eu or Yb, the gap in r²SCAN usually opens at the 4f levels, and was 4 to 8 times too narrow in our tests on five oxides.", "r²SCAN can choose the wrong magnetic order, or give one to a crystal that really has none."], "caution": "The crystal's structure or ground state is in some doubt; see the notes after the results.", "structure": {"cell": {"a": 7.566, "b": 7.111, "c": 9.467}, "sites": [["Eu", "4c", 0.1014, 0.25, 0.028], ["Te", "4c", 0.1943, 0.25, 0.6336], ["Br", "4c", 0.4561, 0.25, 0.1785], ["O", "4c", 0.2498, 0.25, 0.8248], ["O", "8d", 0.1417, 0.5686, 0.0707]], "relaxed_in": "r²SCAN", "starting_structure": "a guess, made by putting other elements into another crystal's structure, and relaxing or resizing it with learned potentials"}, "values": {"sites": {"Eu": {"Vzz_1e21_V_per_m2": null}, "Te": {"Vzz_1e21_V_per_m2": -44.9, "asymmetry": 0.27}, "Br": {"Vzz_1e21_V_per_m2": 8.78, "asymmetry": 0.26, "Vzz_axis": "towards a neighbouring Eu", "isotope": "79Br", "quadrupole_coupling_size_MHz": 65.5, "highest_NQR_line_MHz": 33.1}, "O1": {"Vzz_1e21_V_per_m2": 9.47, "asymmetry": 0.03, "isotope": "17O", "quadrupole_coupling_size_MHz": 5.86, "highest_NQR_line_MHz": 1.76}, "O2": {"Vzz_1e21_V_per_m2": 10.1, "asymmetry": 0.04, "isotope": "17O", "quadrupole_coupling_size_MHz": 6.27, "highest_NQR_line_MHz": 1.88}}}, "ground_state": {"method": "r²SCAN", "program": "dft", "energy_above_hull_meV_per_atom": 0, "magnetic_order": "ferromagnetic", "kind_of_order_is_decided_in_this_method": false}, "notes_on_the_results": {"notes": ["In 10²¹ V/m², Vzz comes out as −16.6 (asymmetry 0.26) at Eu. That isn't given as a value, since the f shell isn't half full, and this calculation can't be relied on for which of its orbitals are filled.", "By Löwdin's projections, Br's p orbital along the axis of Vzz holds 1.75 electrons, and the two across it 1.85 each on average. These counts move charge from anions to cations, so they compare only between sites with like neighbours, and to about 0.03 electron. In our tests an imbalance of under 0.2 electron followed the gradient poorly.", "The remaining notes are on the crystal's structure and ground state.", "Its Eu has a moment of about 6 μB, which marks it as trivalent, or nearly so. The real trivalent ion has no moment in its ground state, since its orbital moment, which is left out here, cancels its spin. r²SCAN also puts its one empty majority-spin 4f level at or just above the Fermi level, which closes any real gap or makes it far too narrow.", "The magnetic order is undecided, since an order that lay near or below parallel spins in rougher runs has no final run on this structure.", "A distortion to a lower symmetry strains the crystal by up to 0.4% and shifts atoms by up to 0.04 Å, which is averaged out in the structure that is given."]}, "run_times": {"this_property": ["r²SCAN single point with electric field gradients (48 atoms, 50 k-points, spin-polarised): 15 min on 16 vCPUs (Intel Xeon).", "r²SCAN single point (48 atoms, 50 k-points, spin-polarised): 13 min on 16 vCPUs (Intel Xeon).", "Together these used 7.6 vCPU-hours."]}}